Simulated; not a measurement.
{"formula": "Tb4CoCd", "space_group": "F-43m", "property": "orbital make-up of the electronic states", "method": {"name": "r²SCAN, with Löwdin's projections of the states", "program": "our DFT code", "known_error": "In our tests on 61 crystals, our DFT code and VASP agreed within 0.05 eV on a centre and 1 point on a share nine times in ten, but another choice of orbitals often changes a share by 10 to 60% of itself, and typically moves a centre by 0.1 eV, or by 0.3 for an early metal's d and 0.7 for a metal's p."}, "notes": ["Our DFT code projects the states on free atoms' orbitals, made orthogonal by Löwdin's method, and our own script averages over energy, so counts and shares are approximate.", "A shell's centre is the mean energy of the middle 80% of its filled states, over all its element's atoms, and its marks are the means around their 10% and 90% points. Its count includes its share of the bonds, so a formally empty shell has one too.", "In our tests against measurement (in arXiv:1505.05245 and arXiv:2007.11150), r²SCAN put the d states of Zn and Cd 1.6 to 3.2 eV too high.", "Energies are from the Fermi level, and states are counted down to −12 eV, or −17 for Tb 5d and Cd 4d. A shell may have gaps between its marks, so its centre is a mean and needn't be a level. Weight in a distant band can pull a mark far out, and the centre too.", "Densities of states are of both spins, and are converged to about 5%, except beside narrow peaks and in dips. Those at the Fermi level are averaged over about 0.1 eV, so beside a steep edge they take in its tail.", "The rest of the states lies in shells that aren't named, such as most elements' outer s, or in no orbital, as between the atoms. Most metals' empty p shells aren't projected on, so their neighbours' counts and shares take in part of that weight.", "The d shell of Tb is wide enough to take in part of the neighbours' states, so its weight in the filled states and at the Fermi level can be too high.", "The remaining notes are on the crystal's structure and ground state.", "Tb is calculated as trivalent, with its 4f electrons held in the core, so their moment and levels are left out. Its PAW file is pslibrary's, regenerated with an added f projector that was set by agreement with VASP."], "structure": {"cell": {"a": 13.395}, "sites": [["Tb", "16e", 0.0965, 0.0965, 0.0965], ["Tb", "24f", 0.3109, 0, 0], ["Tb", "24g", 0.5613, 0.25, 0.25], ["Co", "16e", 0.8905, 0.8905, 0.8905], ["Cd", "16e", 0.3297, 0.3297, 0.3297]], "relaxed_in": "r²SCAN", "starting_structure": "a calculated one from the Materials Project"}, "values": {"filled_shells": {"Tb 5d": {"electrons_per_atom": 2.3, "centre_eV": -1.35, "lower_mark_eV": -3.0, "upper_mark_eV": -0.2}, "Co 3d": {"electrons_per_atom": 8.0, "centre_eV": -1.44, "lower_mark_eV": -2.0, "upper_mark_eV": -0.8}, "Cd 4d": {"electrons_per_atom": 9.9, "centre_eV": -8.9, "lower_mark_eV": -9.3, "upper_mark_eV": -8.6}}, "states_at_the_fermi_level_per_eV_per_atom": 0.67, "mean_states_per_eV_per_atom_in_ranges_from_the_fermi_level": {"−1.5 to 0 eV": 1.2, "−0.3 to 0 eV": 0.99, "0 to 0.3 eV": 0.65, "0 to 1.5 eV": 0.93}, "shares_at_the_fermi_level_percent": {"Tb 5d": 75, "Co 3d": 8, "the rest": 17}, "states_at_the_fermi_level_per_eV_per_atom_of_its_element": {"Tb 5d": 0.75, "Co 3d": 0.33, "Cd 4d": 0.013}}, "ground_state": {"method": "r²SCAN", "program": "our DFT code", "energy_above_hull_meV_per_atom": 0, "magnetic_order_without_4f_moments": "none"}, "notes_on_the_results": {"notes": ["Within 1.5 eV of the Fermi level the density of states, per eV and atom and averaged over about 0.1 eV, is highest (1.96) at −1.35 eV. It stays above half of that from −2.23 to −0.98 eV, which reaches beyond those 1.5 eV. Within 1.5 eV of the Fermi level it is lowest (0.47) at +1.40 eV."]}, "run_times": {"this_property": ["Our DFT code, r²SCAN single point with density of states (24 atoms, 5×5×5 k-mesh, 9×9×9 k-mesh for the density of states): 1.9 min on 16 vCPUs (AMD EPYC)."]}}